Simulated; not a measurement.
{"formula": "ZnTi(SO4)3", "space_group": "R3c", "property": "surface energy and band edges", "of": {"face": "(1 1 -2 0)", "termination": "3 O, with O at 0.13 Å, S at 0.84 Å and S2O3 at 1.41 Å beneath it as cut"}, "method": {"name": "r²SCAN on a slab, with HSE06 for the band edges that are marked so", "program": "dft", "known_error": "In our tests on ten faces, ionisation energies were on average 0.4 eV off in HSE06 and 0.8 in r²SCAN, and up to 1.1 and 1.7 too low (MgO), and seven faces' affinities 0.3 and 0.4 eV off on average, and up to 0.9 and 1.2; the surface energy is untested."}, "notes": ["The band edges are the crystal's own, and leave out the face's states in the gap.", "The cut isn't flat, but goes round some atoms.", "The cut breaks 3.6 Ti–O (1.93 to 1.96 Å) and 3.6 Zn–O (2.06 to 2.07 Å) bonds per nm², for the two new faces together.", "The slab is bare and stoichiometric. A learned potential (PET-OMat) chose its cut and starting positions, from which r²SCAN relaxed it, with its middle held. A reconstruction may have been missed.", "The remaining notes are on the crystal's structure and ground state.", "The gap in r²SCAN is typically 20 to 30% too narrow, by our tests."], "caution": "The crystal's structure or ground state is in some doubt; see the notes after the results.", "structure": {"cell": {"a": 8.233, "c": 23.544}, "sites": [["Zn", "6a", 0, 0, 0.0058], ["Ti", "6a", 0, 0, 0.2018], ["S", "18b", -0.0035, 0.2861, 0.1033], ["O", "18b", 0.0785, 0.2272, 0.0591], ["O", "18b", 0.0653, 0.2146, 0.7492], ["O", "18b", 0.1208, 0.4772, 0.1209], ["O", "18b", 0.1785, 0.4498, 0.8199]], "relaxed_in": "r²SCAN", "starting_structure": "a calculated one from the Materials Project", "slab": {"atoms": 170, "thickness_A": 20.6, "surface_cell": {"a": 9.18, "b": 12.33, "gamma": 81.7}}}, "values": {"surface_energy_J_per_m2": 0.54, "ionisation_energy_eV": 9.81, "electron_affinity_eV": 6.95, "ionisation_energy_hse06_eV": 10.79, "electron_affinity_hse06_eV": 6.69, "gap_at_face_eV": 1.29, "filled_surface_states_above_valence_top_eV": 1.57, "tensile_surface_stress_averaged_over_directions_N_per_m": 0.7, "outer_atoms_move_out_from_slab_middle_A": {"O": {"least": -0.15, "greatest": -0.04}}}, "ground_state": {"method": "r²SCAN", "program": "dft", "energy_above_hull_meV_per_atom": 0, "magnetic_order": "none"}, "notes_on_the_results": {"notes": ["The remaining notes are on the crystal's structure and ground state.", "The crystal's relaxation moved far from the starting structure."]}, "run_times": {"this_property": ["The learned potential PET-OMat, first guess at the structure, which DFT may not use (34 atoms): 16 s on 4 vCPUs (Intel Xeon).", "The learned potential PET-OMat, screening and relaxations of candidate slabs, 6 runs: from 2.6 min (at most 128 atoms, 1 face) to 15 min (at most 200 atoms, 5 faces) on 16 vCPUs, summing to 50 min.", "r²SCAN relaxation in a fixed cell, 2 runs (4 k-points, cell with vacuum, 9 steps): 2.8 min (102 atoms) and 5.2 min (170 atoms) on 16 vCPUs (Intel Xeon).", "r²SCAN single point, 15 runs: from 11 s (102 atoms, 2 k-points, cell with vacuum) to 16 min (170 atoms, 28 k-points, cell with vacuum) on 16 vCPUs, summing to 55 min.", "r²SCAN single point, 5 runs (34 atoms): from 39 s (36 k-points) to 62 s (42 k-points) on 4 vCPUs (Intel Xeon), summing to 4.0 min.", "r²SCAN single point with band energies (170 atoms, 6 k-points, bands at 14 k-points, cell with vacuum): 2.1 min on 16 vCPUs (AMD EPYC).", "r²SCAN single point with band energies, 2 runs (34 atoms, bands at 1 k-point): 16 s (16 k-points) and 21 s (25 k-points) on 4 vCPUs (Intel Xeon).", "HSE06 single point with band energies (34 atoms, 25 k-points, bands at 3 k-points): 1.9 min on 16 vCPUs (Intel Xeon).", "HSE06 single point (102 atoms, 2 k-points, cell with vacuum): 55 s on 16 vCPUs (AMD EPYC).", "Together these used 32 vCPU-hours.", "These runs were for 5 cuts of its faces together."]}}